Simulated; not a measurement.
{"material": "amorphous SiO₂/largely crystalline HfO₂ with an oxide layer of 75% Nb and 25% Mo", "family": "dipole layers between amorphous silica and largely crystalline hafnia", "design": {"dopant": "Mo", "codopant": "Nb", "share": 75}, "added_cations_1e14_per_cm2": {"Mo": 1.81, "Nb": 5.44}, "method": "Learned potentials made this structure. NEP89 quenched the two films, and PET-MAD relaxed them, and then, with every mass set to 25 u, melted the middle of the stack at 5000 K, held it at 3200 K for 4.5 ps, cooled it to 1400 K in 9 ps and then to 100 K, and relaxed it. r²SCAN at 500 eV (PAW, Γ point, dipole correction) then relaxed it for up to 12 steps, towards 0.12 eV/Å. Atoms tagged 0 stayed where the potentials put them, and those tagged 2 moved as one body. The undoped stacks' and crystalline oxides' values were calculated beforehand in the DFT code, with the same PAW files. A threshold shift is the vacuum step of a blank, which is the same stack with a layer of HfO₂, less this stack's.", "check_against_measurements": "This method missed its check: for six elements, differences between mean shifts were 0.32 V off, where 0.25 was allowed and predicting no change gives 0.44. That supports a large change's direction, and not its size. The other quantities are unchecked. No measured shift was compared for Mo. No measured shift was compared for Nb.", "limits": "There is no silicon channel, gate metal or fixed charge, and the layer was put at the interface by hand. The potentials have no explicit long-range electrostatics. PET-MAD's energies favour large dipoles more than r²SCAN's do, so it probably exaggerates differences between layers. The slab's free faces can set its gap. The melt's height is fixed by an assumed volume for each oxide, which the added thickness mostly repeats.", "note": "This is one small glass. Its step scatters from glass to glass by 0.6 to 1.2 V, depending on the layer, so only the mean of many is a prediction. A state's shares are as the DFT code divides it among the atoms, and another division would give other shares.", "zero_of_the_shifts": "The blank only adds HfO₂ to HfO₂, which should shift nothing, yet its vacuum step lies 0.26 ± 0.05 V from that of the stack with no layer, for an unknown cause. So the zero of these shifts is unsure by about that much, and those from the blank were mostly more negative than the measured ones. This layer's mean shift is negative from the blank and positive from the stack with no layer, so the calculation doesn't show which way it moves a threshold.", "threshold_shift_of_all_cells_V": {"mean": -0.178, "standard_error": 0.065, "cells": 124, "mean_from_the_stack_with_no_layer": 0.084}, "r2SCAN": {"vacuum_step_hafnia_less_silica_eV": -0.793, "slab_gap_eV": 1.881, "highest_filled_state_shares": {"O": 0.96, "Si": 0.0, "Hf": 0.04, "Mo": 0.0, "Nb": 0.01}, "lowest_empty_state_shares": {"O": 0.38, "Si": 0.02, "Hf": 0.0, "Mo": 0.58, "Nb": 0.02}, "threshold_shift_V": -0.473, "largest_force_left_eV_per_angstrom": 0.074, "dopants": {"Mo": {"effective_coordination_number": 4.64, "oxygen_bond_angstrom": 1.833, "share_of_its_oxygens_on_Si": 0.3, "share_of_its_oxygens_on_Hf": 0.4}, "Nb": {"effective_coordination_number": 4.74, "oxygen_bond_angstrom": 1.925, "share_of_its_oxygens_on_Si": 0.28, "share_of_its_oxygens_on_Hf": 0.44}}, "Si_O_Si_bridges": 42, "oxygens_on_one_Si": 12, "O_O_bonds": 0}, "structure_from_the_learned_potentials": {"cell_angstrom": [10.5, 10.5, 30.0], "elements": "O O Si O O O O O O Si Si O Si Si Si O O O Si O O O Si O O O Si Si O O Si O O O Si O Si O O Si O O O O O Si O Si O Si Si O O Si Si Si O O O O O Si O O O O Si Si O O O O Hf O O Hf Hf O O Hf O O O Hf O O O O O O O O O Hf O O O Hf Hf O O Hf O Hf O O Hf O Hf O Hf O O O Hf O Hf Hf O O O O O Hf Hf O Hf Hf Hf Hf O O O O O O Hf O O O O Hf O O O O O Mo O O O O Nb O O O Nb O O O O O O Nb O Nb Nb O Mo O O Nb O", "tags": "01111011100000101111101111100001011011100010001001100011011011101101010121122121111122211211222211222111122221212111122222112112111111221122222211111111111111111111111111111", "positions_angstrom": [[4.499, 5.243, 8.084], [3.015, 0.918, 11.75], [9.174, 6.44, 9.857], [3.842, 2.951, 16.687], [2.898, 8.868, 12.322], [5.368, 9.921, 7.913], [9.649, 4.338, 12.178], [9.128, 1.875, 11.985], [1.358, 8.044, 10.324], [0.792, 3.009, 8.734], [7.914, 2.068, 6.46], [8.447, 5.785, 8.593], [2.76, 0.124, 5.719], [0.438, 2.083, 5.949], [10.402, 8.641, 10.724], [2.792, 8.955, 5.306], [0.151, 5.821, 10.197], [10.169, 10.232, 10.902], [8.77, 6.437, 15.083], [9.355, 8.04, 9.635], [10.018, 7.995, 12.182], [0.823, 3.657, 5.565], [3.544, 9.934, 11.303], [6.156, 1.102, 9.891], [7.596, 10.39, 11.771], [9.66, 2.498, 14.67], [2.213, 1.601, 13.01], [3.788, 9.513, 8.107], [1.086, 4.467, 8.015], [6.609, 2.054, 5.455], [2.963, 7.455, 6.137], [2.8, 5.722, 9.921], [4.731, 3.863, 5.829], [4.755, 3.849, 10.298], [3.546, 4.442, 9.256], [4.02, 1.155, 5.301], [1.587, 6.446, 10.703], [0.023, 10.089, 19.023], [5.135, 9.844, 11.613], [8.201, 5.135, 7.136], [9.337, 1.757, 5.706], [6.716, 5.608, 6.567], [1.174, 2.627, 12.291], [8.079, 3.522, 7.164], [2.84, 0.066, 7.339], [6.01, 0.874, 8.329], [8.222, 6.259, 11.147], [5.057, 2.26, 5.987], [9.622, 5.495, 6.366], [10.256, 2.958, 11.643], [8.292, 5.177, 12.325], [3.342, 8.028, 7.614], [1.396, 0.926, 5.259], [5.08, 5.308, 6.554], [10.033, 8.631, 13.671], [6.853, 6.654, 17.558], [7.493, 1.018, 7.65], [1.592, 0.422, 13.881], [5.656, 3.645, 14.114], [1.676, 6.366, 6.154], [2.504, 3.144, 9.225], [6.18, 0.513, 11.389], [10.342, 2.913, 9.991], [4.261, 6.503, 5.756], [3.432, 9.702, 9.698], [7.853, 6.285, 16.381], [0.707, 5.04, 6.503], [9.128, 0.29, 12.06], [0.707, 1.94, 7.531], [3.092, 2.488, 14.067], [5.08, 1.998, 7.6], [6.963, 4.29, 11.942], [8.99, 4.701, 23.202], [0.316, 5.103, 19.02], [7.63, 0.025, 19.015], [3.739, 2.114, 24.307], [7.239, 2.115, 24.309], [9.548, 10.171, 13.488], [5.488, 6.064, 24.682], [5.221, 3.72, 18.273], [5.475, 4.897, 21.054], [5.588, 7.44, 16.883], [8.624, 1.014, 16.959], [2.422, 1.826, 17.615], [0.235, 8.838, 22.926], [8.991, 3.259, 24.731], [3.738, 8.837, 22.923], [1.889, 6.253, 17.171], [7.476, 7.679, 18.654], [3.743, 6.115, 22.724], [5.353, 7.415, 20.568], [9.318, 3.868, 17.143], [7.233, 8.836, 22.924], [8.983, 9.95, 23.209], [7.237, 6.117, 22.724], [8.984, 0.815, 24.682], [6.581, 2.508, 19.308], [0.15, 6.461, 20.615], [5.486, 9.953, 23.212], [7.243, 3.587, 22.916], [1.988, 3.256, 24.725], [0.309, 0.75, 20.581], [1.839, 4.922, 21.099], [0.386, 3.55, 20.397], [2.101, 7.38, 20.376], [0.239, 6.118, 22.722], [5.491, 4.703, 23.2], [5.487, 0.818, 24.688], [0.235, 7.36, 24.312], [9.319, 4.86, 21.068], [3.737, 7.361, 24.312], [3.423, 8.312, 15.361], [8.983, 8.505, 24.736], [0.966, 0.938, 16.395], [6.953, 6.324, 20.546], [8.974, 10.147, 21.116], [1.734, 8.836, 18.929], [0.237, 2.114, 24.306], [1.986, 6.061, 24.678], [3.741, 3.585, 22.914], [1.987, 0.815, 24.679], [0.235, 0.866, 22.722], [3.914, 5.432, 18.678], [7.344, 1.236, 20.608], [7.233, 7.361, 24.313], [5.46, 0.388, 21.005], [8.897, 8.902, 19.465], [1.986, 9.948, 23.207], [3.539, 1.041, 20.571], [4.693, 9.36, 16.842], [3.531, 8.146, 18.057], [6.462, 10.21, 16.08], [10.463, 7.679, 19.0], [0.758, 2.294, 18.802], [3.744, 0.866, 22.725], [1.986, 8.504, 24.735], [3.764, 6.195, 20.584], [6.327, 2.494, 16.817], [7.234, 0.867, 22.725], [0.239, 3.586, 22.912], [5.484, 8.508, 24.741], [1.99, 4.7, 23.2], [8.987, 6.063, 24.68], [5.489, 3.261, 24.727], [10.226, 5.883, 15.513], [6.626, 5.396, 18.609], [5.267, 0.232, 18.19], [5.291, 3.619, 12.053], [3.374, 0.249, 16.208], [1.006, 8.419, 14.307], [1.286, 3.511, 16.516], [8.771, 7.422, 20.877], [1.821, 9.815, 15.491], [3.222, 5.667, 14.984], [4.73, 6.995, 13.048], [1.914, 6.333, 12.286], [4.07, 3.884, 14.965], [5.632, 1.82, 12.242], [1.196, 8.94, 16.955], [1.796, 2.148, 21.075], [8.121, 5.675, 13.826], [3.774, 2.567, 19.204], [1.993, 10.033, 21.07], [3.701, 6.416, 16.889], [2.7, 0.219, 18.843], [0.355, 5.0, 17.08], [9.975, 2.231, 16.328], [3.874, 4.399, 12.637], [6.823, 0.908, 17.384], [8.929, 7.979, 14.649], [9.325, 2.181, 20.674], [3.113, 7.329, 13.47], [5.028, 4.997, 16.51]]}, "structure_after_r2SCAN": {"cell_angstrom": [10.5, 10.5, 30.0], "elements": "O O Si O O O O O O Si Si O Si Si Si O O O Si O O O Si O O O Si Si O O Si O O O Si O Si O O Si O O O O O Si O Si O Si Si O O Si Si Si O O O O O Si O O O O Si Si O O O O Hf O O Hf Hf O O Hf O O O Hf O O O O O O O O O Hf O O O Hf Hf O O Hf O Hf O O Hf O Hf O Hf O O O Hf O Hf Hf O O O O O Hf Hf O Hf Hf Hf Hf O O O O O O Hf O O O O Hf O O O O O Mo O O O O Nb O O O Nb O O O O O O Nb O Nb Nb O Mo O O Nb O", "tags": "01111011100000101111101111100001011011100010001001100011011011101101010121122121111122211211222211222111122221212111122222112112111111221122222211111111111111111111111111111", "positions_angstrom": [[4.499, 5.243, 8.084], [2.963, 0.913, 11.706], [9.146, 6.455, 9.851], [3.61, 2.971, 16.589], [2.828, 8.868, 12.304], [5.368, 9.921, 7.913], [9.57, 4.33, 12.139], [9.07, 1.86, 11.933], [1.33, 8.042, 10.283], [0.792, 3.009, 8.734], [7.914, 2.068, 6.46], [8.447, 5.785, 8.593], [2.76, 0.124, 5.719], [0.438, 2.083, 5.949], [10.379, 8.648, 10.684], [2.792, 8.955, 5.306], [0.115, 5.824, 10.184], [10.154, 10.237, 10.878], [8.587, 6.413, 15.003], [9.33, 8.048, 9.597], [9.949, 7.985, 12.118], [0.823, 3.657, 5.565], [3.497, 9.923, 11.291], [6.109, 1.107, 9.889], [7.56, 10.351, 11.688], [9.472, 2.48, 14.569], [2.14, 1.587, 12.956], [3.788, 9.513, 8.107], [1.086, 4.467, 8.015], [6.609, 2.054, 5.455], [2.963, 7.455, 6.137], [2.769, 5.721, 9.892], [4.731, 3.863, 5.829], [4.703, 3.827, 10.307], [3.531, 4.437, 9.255], [4.02, 1.155, 5.301], [1.553, 6.445, 10.671], [-0.216, 10.052, 18.927], [5.085, 9.831, 11.615], [8.201, 5.135, 7.136], [9.337, 1.757, 5.706], [6.716, 5.608, 6.567], [1.112, 2.637, 12.256], [8.079, 3.522, 7.164], [2.84, 0.066, 7.339], [6.01, 0.874, 8.329], [8.161, 6.27, 11.116], [5.057, 2.26, 5.987], [9.622, 5.495, 6.366], [10.191, 2.955, 11.61], [8.2, 5.152, 12.26], [3.342, 8.028, 7.614], [1.396, 0.926, 5.259], [5.08, 5.308, 6.554], [9.895, 8.599, 13.61], [6.641, 6.602, 17.469], [7.493, 1.018, 7.65], [1.461, 0.411, 13.784], [5.606, 3.643, 14.079], [1.676, 6.366, 6.154], [2.483, 3.132, 9.228], [6.136, 0.493, 11.376], [10.306, 2.917, 9.962], [4.261, 6.503, 5.756], [3.411, 9.69, 9.686], [7.649, 6.269, 16.286], [0.707, 5.04, 6.503], [9.078, 0.277, 12.01], [0.707, 1.94, 7.531], [3.038, 2.437, 14.016], [5.08, 1.998, 7.6], [6.9, 4.251, 11.848], [8.73, 4.68, 23.104], [0.082, 5.075, 18.929], [7.416, 0.004, 18.908], [3.479, 2.093, 24.209], [6.979, 2.094, 24.211], [9.439, 10.148, 13.449], [5.228, 6.042, 24.584], [5.021, 3.664, 18.182], [5.229, 4.878, 20.959], [5.365, 7.395, 16.829], [8.387, 0.969, 16.806], [2.207, 1.815, 17.518], [-0.025, 8.816, 22.828], [8.732, 3.238, 24.633], [3.478, 8.816, 22.825], [1.684, 6.198, 17.093], [7.263, 7.634, 18.555], [3.483, 6.094, 22.626], [5.128, 7.383, 20.46], [9.088, 3.837, 17.041], [6.973, 8.814, 22.826], [8.723, 9.928, 23.111], [6.977, 6.096, 22.626], [8.724, 0.794, 24.583], [6.365, 2.466, 19.212], [-0.086, 6.436, 20.526], [5.226, 9.932, 23.114], [6.983, 3.565, 22.817], [1.728, 3.235, 24.627], [0.061, 0.72, 20.48], [1.574, 4.896, 21.006], [0.126, 3.518, 20.298], [1.871, 7.347, 20.286], [-0.021, 6.096, 22.624], [5.231, 4.682, 23.102], [5.227, 0.797, 24.59], [-0.024, 7.339, 24.214], [9.054, 4.845, 20.963], [3.477, 7.34, 24.214], [3.263, 8.308, 15.291], [8.723, 8.484, 24.638], [0.757, 0.913, 16.292], [6.733, 6.292, 20.462], [8.725, 10.121, 21.016], [1.506, 8.807, 18.847], [-0.023, 2.092, 24.208], [1.726, 6.04, 24.58], [3.481, 3.564, 22.816], [1.727, 0.793, 24.581], [-0.025, 0.845, 22.624], [3.706, 5.386, 18.593], [7.113, 1.194, 20.516], [6.973, 7.34, 24.215], [5.213, 0.358, 20.906], [8.665, 8.867, 19.366], [1.726, 9.927, 23.109], [3.29, 1.012, 20.475], [4.494, 9.334, 16.785], [3.311, 8.105, 17.989], [6.235, 10.148, 16.019], [10.239, 7.647, 18.911], [0.513, 2.259, 18.707], [3.485, 0.845, 22.626], [1.727, 8.483, 24.636], [3.539, 6.177, 20.496], [6.079, 2.454, 16.727], [6.974, 0.846, 22.627], [-0.021, 3.565, 22.814], [5.224, 8.486, 24.643], [1.731, 4.679, 23.102], [8.727, 6.042, 24.582], [5.23, 3.24, 24.629], [10.04, 5.859, 15.432], [6.417, 5.348, 18.521], [5.045, 0.198, 18.119], [5.236, 3.584, 12.07], [3.177, 0.232, 16.149], [0.857, 8.391, 14.255], [1.066, 3.476, 16.435], [8.535, 7.407, 20.794], [1.63, 9.811, 15.416], [3.078, 5.655, 14.918], [4.663, 6.982, 13.028], [1.86, 6.323, 12.25], [3.971, 3.892, 14.874], [5.61, 1.789, 12.247], [1.002, 8.915, 16.867], [1.547, 2.122, 20.972], [7.956, 5.623, 13.757], [3.554, 2.526, 19.101], [1.738, 10.004, 20.967], [3.493, 6.371, 16.842], [2.458, 0.196, 18.751], [0.131, 4.956, 17.0], [9.744, 2.195, 16.227], [3.809, 4.382, 12.642], [6.602, 0.874, 17.306], [8.757, 7.946, 14.544], [9.067, 2.151, 20.581], [3.046, 7.317, 13.445], [4.874, 4.974, 16.428]]}, "run_times": ["melt and quench of 2 cells with the learned potential PET-MAD, 64 runs (173 atoms): 2,499 to 8,274 s each on 4 vCPUs (AMD EPYC, Intel Xeon).", "r²SCAN relaxation, 127 runs (173 atoms): 129 to 1,338 s each on 16 vCPUs (AMD EPYC, Intel Xeon).", "HSE06 single point, 4 runs (173 atoms): 445 to 1,099 s each on 16 vCPUs (AMD EPYC, Intel Xeon)."]}